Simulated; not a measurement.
{"material": "amorphous SiO₂/largely crystalline HfO₂ with an oxide layer of 75% Te and 25% Dy", "family": "dipole layers between amorphous silica and largely crystalline hafnia", "design": {"dopant": "Te", "codopant": "Dy", "share": 25}, "added_cations_1e14_per_cm2": {"Dy": 1.81, "Te": 5.44}, "method": "Learned potentials made this structure. NEP89 quenched the two films, and PET-MAD relaxed them, and then, with every mass set to 25 u, melted the middle of the stack at 5000 K, held it at 3200 K for 4.5 ps, cooled it to 1400 K in 9 ps and then to 100 K, and relaxed it. r²SCAN in our DFT code at 500 eV (PAW, Γ point, dipole correction) then relaxed it for up to 12 steps, towards 0.12 eV/Å. Atoms tagged 0 stayed where the potentials put them, and those tagged 2 moved as one body. The undoped stacks' and crystalline oxides' values were calculated beforehand in our DFT code, with the same PAW files. A threshold shift is the vacuum step of a blank, which is the same stack with a layer of HfO₂, less this stack's. The learned potential is poor for open 4f shells, so it melted Y in place of Dy, and only the DFT relaxation tells the two apart. There Dy is trivalent, with its 4f electrons held in the core, so their levels are left out of the gap.", "check_against_measurements": "This method missed its check: for six elements, differences between mean shifts were 0.32 V off, where 0.25 was allowed and predicting no change gives 0.44. That supports a large change's direction, and not its size. The other quantities are unchecked. Measured with Dy alone, in other stacks: about −0.25 V from a 1 nm cap, of which an unknown share reached the interface (Van Elshocht et al., Journal of Vacuum Science and Technology B 27, 209, 2009). No measured shift was compared for Te.", "limits": "There is no silicon channel, gate metal or fixed charge, and the layer was put at the interface by hand. The potentials have no explicit long-range electrostatics. PET-MAD's energies favour large dipoles more than r²SCAN's do, so it probably exaggerates differences between layers. The slab's free faces can set its gap. The melt's height is fixed by an assumed volume for each oxide, which the added thickness mostly repeats.", "note": "This is one small glass. Its step scatters from glass to glass by 0.6 to 1.2 V, depending on the layer, so only the mean of many is a prediction. A state's shares are as our DFT code divides it among the atoms, and another division would give other shares.", "caution": "Some of these results are doubtful; see the notes after them.", "zero_of_the_shifts": "The blank only adds HfO₂ to HfO₂, which should shift nothing, yet its vacuum step lies 0.26 ± 0.05 V from that of the stack with no layer, for an unknown cause. So the zero of these shifts is unsure by about that much, and those from the blank were mostly more negative than the measured ones.", "threshold_shift_of_all_cells_V": {"mean": -0.775, "standard_error": 0.076, "cells": 127, "mean_from_the_stack_with_no_layer": -0.503}, "r2SCAN": {"vacuum_step_hafnia_less_silica_eV": -1.13, "slab_gap_eV": 3.011, "highest_filled_state_shares": {"Si": 0.02, "O": 0.74, "Hf": 0.02, "Te": 0.22, "Dy": 0.0}, "lowest_empty_state_shares": {"Si": 0.0, "O": 0.45, "Hf": 0.08, "Te": 0.47, "Dy": 0.0}, "threshold_shift_V": -0.736, "largest_force_left_eV_per_angstrom": 0.119, "dopants": {"Dy": {"effective_coordination_number": 5.24, "oxygen_bond_angstrom": 2.272, "share_of_its_oxygens_on_Si": 0.42, "share_of_its_oxygens_on_Hf": 0.5}, "Te": {"effective_coordination_number": 3.22, "oxygen_bond_angstrom": 1.919, "share_of_its_oxygens_on_Si": 0.25, "share_of_its_oxygens_on_Hf": 0.65}}, "Si_O_Si_bridges": 41, "oxygens_on_one_Si": 14, "O_O_bonds": 0}, "structure_from_the_learned_potentials": {"cell_angstrom": [10.5, 10.5, 30.0], "elements": "Si O O O O Si O Si O O O O O O O O Si O O O O Si Si O Si Si Si Si O O O O O O O O O Si O O O Si Si O O O Si O Si Si Si Si O O Si O O O O O O O Si Si O O Si Si O Si O O O O O O O Hf O O O O O O Hf Hf Hf Hf Hf Hf Hf O O Hf Hf Hf Hf Hf Hf Hf Hf Hf Hf O O O O O Hf O O O Hf O O Hf O O O O O O O O O O O O O Hf O O Hf O O O O O Hf O O O O O O Te Te Dy O O O O Te O O O Te Te O O O O Dy O Te O O", "tags": "00000110011001011111111110001000100000011011111001110100100101001111111022111212111212111222212111111221221221112122111222122212221122221112211211111111111111111111111", "positions_angstrom": [[9.438, 1.567, 7.371], [3.667, 6.087, 7.53], [10.252, 8.343, 5.75], [7.912, 2.169, 7.524], [0.241, 3.894, 8.652], [9.93, 5.704, 15.254], [6.783, 2.505, 11.489], [0.986, 3.529, 7.279], [6.335, 0.138, 7.285], [6.636, 5.272, 11.306], [5.457, 0.08, 11.228], [3.45, 8.221, 9.054], [4.907, 9.695, 5.394], [1.607, 2.086, 10.688], [9.073, 8.654, 8.25], [0.37, 0.276, 14.855], [10.208, 4.411, 12.547], [7.88, 0.244, 10.444], [0.063, 5.033, 11.079], [2.155, 0.931, 13.08], [2.768, 5.13, 15.727], [6.211, 6.689, 10.651], [5.314, 1.803, 16.014], [3.472, 9.098, 11.805], [9.821, 4.782, 9.633], [6.342, 1.71, 7.641], [2.511, 9.424, 8.464], [1.383, 8.343, 5.954], [9.326, 8.474, 10.83], [2.467, 2.821, 7.401], [5.47, 8.047, 7.334], [5.261, 2.635, 6.824], [6.158, 4.708, 13.853], [9.355, 0.16, 6.59], [1.267, 4.969, 6.605], [10.402, 2.577, 6.515], [9.43, 6.233, 8.99], [3.481, 10.419, 5.805], [10.253, 1.352, 8.765], [1.746, 10.238, 9.589], [5.064, 6.347, 9.574], [2.72, 5.62, 6.284], [1.625, 10.183, 14.006], [8.461, 3.952, 9.983], [5.964, 1.734, 9.215], [5.755, 7.818, 11.707], [1.944, 2.343, 12.282], [7.583, 8.795, 6.005], [6.082, 9.27, 6.47], [6.525, 1.131, 10.614], [5.076, 9.26, 12.103], [8.845, 7.681, 9.486], [2.229, 6.995, 5.52], [10.327, 0.341, 11.218], [9.071, 9.065, 6.661], [2.196, 9.582, 5.235], [4.697, 0.349, 16.237], [1.453, 8.596, 7.56], [3.56, 4.339, 5.617], [7.296, 7.38, 9.704], [3.37, 10.364, 7.446], [2.744, 6.425, 12.58], [4.518, 7.212, 8.343], [3.714, 2.834, 6.304], [5.379, 2.537, 17.52], [8.624, 4.02, 12.584], [8.96, 9.997, 11.449], [7.553, 3.922, 11.35], [3.142, 3.346, 12.52], [0.703, 0.924, 10.016], [6.785, 1.775, 15.323], [3.457, 1.497, 5.374], [0.28, 9.846, 22.738], [3.785, 2.072, 22.947], [3.65, 3.46, 19.03], [5.382, 3.308, 21.048], [3.739, 8.494, 19.181], [7.284, 0.6, 24.327], [2.573, 6.303, 20.734], [7.279, 9.846, 22.74], [1.071, 8.905, 13.041], [5.519, 0.567, 20.894], [2.171, 3.286, 21.074], [5.531, 7.007, 24.758], [7.6, 6.311, 20.972], [3.783, 0.599, 24.326], [9.182, 1.177, 18.586], [7.205, 10.047, 20.611], [4.037, 4.236, 17.119], [2.032, 8.438, 23.223], [9.032, 3.191, 23.243], [9.03, 4.565, 24.712], [2.033, 1.75, 24.762], [4.894, 9.012, 15.438], [5.532, 8.437, 23.222], [0.133, 9.452, 20.514], [1.859, 2.31, 19.387], [5.298, 2.065, 19.54], [5.39, 7.303, 19.074], [3.815, 4.81, 20.646], [3.863, 9.805, 20.649], [7.281, 5.857, 24.337], [3.781, 5.857, 24.337], [5.603, 5.94, 20.743], [9.031, 7.006, 24.758], [5.53, 9.811, 24.69], [9.065, 0.276, 20.47], [2.03, 4.565, 24.711], [5.533, 3.189, 23.243], [3.424, 0.98, 19.591], [5.743, 7.842, 17.102], [2.026, 9.04, 21.113], [0.281, 5.856, 24.336], [7.083, 9.256, 15.597], [3.78, 4.597, 22.758], [0.283, 0.6, 24.326], [8.742, 8.277, 21.115], [0.334, 8.062, 19.188], [2.77, 9.451, 14.904], [0.281, 4.598, 22.756], [5.531, 4.565, 24.711], [7.282, 4.599, 22.756], [4.038, 5.849, 18.547], [0.282, 2.075, 22.947], [9.035, 9.81, 24.691], [2.03, 7.006, 24.756], [1.899, 2.746, 17.313], [3.782, 7.32, 22.941], [0.281, 7.32, 22.939], [9.032, 8.436, 23.223], [7.378, 6.691, 19.092], [9.105, 5.06, 20.518], [2.034, 3.189, 23.243], [9.033, 1.749, 24.765], [7.281, 7.32, 22.94], [7.284, 2.075, 22.948], [10.249, 4.253, 15.997], [4.183, 7.156, 14.892], [2.072, 7.148, 19.017], [5.535, 1.749, 24.765], [2.033, 9.812, 24.691], [0.142, 6.851, 16.069], [5.625, 8.544, 21.048], [3.777, 9.845, 22.738], [5.383, 9.556, 13.624], [9.77, 4.838, 18.737], [7.118, 4.346, 15.383], [8.521, 0.328, 15.001], [0.555, 3.072, 12.878], [6.814, 9.197, 18.844], [8.515, 10.085, 12.964], [8.776, 10.151, 17.323], [0.762, 2.562, 15.792], [9.714, 1.863, 16.62], [4.342, 3.0, 15.377], [10.449, 5.522, 13.703], [7.684, 8.44, 17.241], [2.25, 7.134, 15.35], [5.83, 5.057, 16.591], [10.194, 2.996, 19.12], [1.074, 5.279, 18.749], [8.301, 5.934, 15.296], [3.986, 4.826, 13.778], [7.288, 1.486, 19.21], [2.024, 7.886, 11.713], [2.56, 7.672, 17.09], [0.677, 0.593, 19.294]]}, "structure_after_r2SCAN": {"cell_angstrom": [10.5, 10.5, 30.0], "elements": "Si O O O O Si O Si O O O O O O O O Si O O O O Si Si O Si Si Si Si O O O O O O O O O Si O O O Si Si O O O Si O Si Si Si Si O O Si O O O O O O O Si Si O O Si Si O Si O O O O O O O Hf O O O O O O Hf Hf Hf Hf Hf Hf Hf O O Hf Hf Hf Hf Hf Hf Hf Hf Hf Hf O O O O O Hf O O O Hf O O Hf O O O O O O O O O O O O O Hf O O Hf O O O O O Hf O O O O O O Te Te Dy O O O O Te O O O Te Te O O O O Dy O Te O O", "tags": "00000110011001011111111110001000100000011011111001110100100101001111111022111212111212111222212111111221221221112122111222122212221122221112211211111111111111111111111", "positions_angstrom": [[9.438, 1.567, 7.371], [3.667, 6.087, 7.53], [10.252, 8.343, 5.75], [7.912, 2.169, 7.524], [0.241, 3.894, 8.652], [9.829, 5.657, 15.251], [6.751, 2.491, 11.471], [0.986, 3.529, 7.279], [6.335, 0.138, 7.285], [6.621, 5.264, 11.31], [5.413, 0.073, 11.222], [3.45, 8.221, 9.054], [4.907, 9.695, 5.394], [1.57, 2.067, 10.703], [9.073, 8.654, 8.25], [0.275, 0.2, 14.835], [10.169, 4.389, 12.544], [7.836, 0.219, 10.427], [0.038, 5.014, 11.082], [2.082, 0.896, 13.094], [2.673, 5.062, 15.697], [6.198, 6.678, 10.646], [5.208, 1.723, 16.011], [3.438, 9.047, 11.787], [9.806, 4.775, 9.628], [6.342, 1.71, 7.641], [2.511, 9.424, 8.464], [1.383, 8.343, 5.954], [9.294, 8.459, 10.825], [2.467, 2.821, 7.401], [5.47, 8.047, 7.334], [5.261, 2.635, 6.824], [6.105, 4.624, 13.875], [9.355, 0.16, 6.59], [1.267, 4.969, 6.605], [10.402, 2.577, 6.515], [9.43, 6.233, 8.99], [3.481, 10.419, 5.805], [10.253, 1.352, 8.765], [1.732, 10.229, 9.587], [5.052, 6.335, 9.57], [2.72, 5.62, 6.284], [1.544, 10.13, 13.996], [8.438, 3.951, 9.966], [5.939, 1.725, 9.206], [5.745, 7.82, 11.686], [1.905, 2.31, 12.295], [7.583, 8.795, 6.005], [6.082, 9.27, 6.47], [6.49, 1.115, 10.605], [5.036, 9.244, 12.086], [8.828, 7.672, 9.478], [2.229, 6.995, 5.52], [10.28, 0.324, 11.206], [9.071, 9.065, 6.661], [2.196, 9.582, 5.235], [4.583, 0.274, 16.249], [1.453, 8.596, 7.56], [3.56, 4.339, 5.617], [7.282, 7.357, 9.687], [3.37, 10.364, 7.446], [2.705, 6.388, 12.589], [4.518, 7.212, 8.343], [3.714, 2.834, 6.304], [5.239, 2.457, 17.52], [8.595, 3.973, 12.566], [8.917, 9.977, 11.437], [7.527, 3.904, 11.332], [3.119, 3.294, 12.521], [0.681, 0.905, 10.022], [6.685, 1.678, 15.342], [3.457, 1.497, 5.374], [0.133, 9.785, 22.738], [3.637, 2.011, 22.946], [3.519, 3.391, 19.035], [5.238, 3.24, 21.054], [3.613, 8.42, 19.175], [7.136, 0.539, 24.326], [2.445, 6.251, 20.707], [7.132, 9.784, 22.739], [1.029, 8.864, 12.994], [5.381, 0.485, 20.88], [2.023, 3.212, 21.069], [5.384, 6.946, 24.757], [7.441, 6.25, 20.97], [3.635, 0.537, 24.325], [9.055, 1.127, 18.597], [7.07, 9.97, 20.603], [3.913, 4.145, 17.116], [1.884, 8.376, 23.222], [8.885, 3.129, 23.242], [8.883, 4.503, 24.711], [1.886, 1.689, 24.762], [4.794, 8.955, 15.412], [5.384, 8.376, 23.222], [-0.008, 9.387, 20.51], [1.737, 2.238, 19.381], [5.171, 1.994, 19.551], [5.25, 7.224, 19.037], [3.67, 4.745, 20.645], [3.725, 9.728, 20.646], [7.134, 5.795, 24.336], [3.634, 5.796, 24.336], [5.448, 5.882, 20.735], [8.884, 6.944, 24.757], [5.383, 9.75, 24.689], [8.923, 0.206, 20.462], [1.882, 4.503, 24.711], [5.385, 3.127, 23.243], [3.286, 0.906, 19.601], [5.644, 7.781, 17.079], [1.883, 8.97, 21.103], [0.134, 5.795, 24.335], [7.0, 9.202, 15.6], [3.632, 4.535, 22.757], [0.135, 0.539, 24.325], [8.598, 8.215, 21.114], [0.191, 8.011, 19.17], [2.692, 9.396, 14.885], [0.133, 4.537, 22.755], [5.384, 4.504, 24.71], [7.135, 4.537, 22.756], [3.905, 5.772, 18.521], [0.134, 2.014, 22.946], [8.887, 9.748, 24.69], [1.883, 6.945, 24.755], [1.79, 2.705, 17.307], [3.634, 7.259, 22.94], [0.133, 7.258, 22.938], [8.884, 8.374, 23.222], [7.245, 6.629, 19.099], [8.96, 5.003, 20.516], [1.886, 3.128, 23.242], [8.885, 1.688, 24.764], [7.134, 7.258, 22.939], [7.136, 2.013, 22.947], [10.147, 4.189, 15.965], [4.085, 7.098, 14.882], [1.928, 7.093, 18.996], [5.387, 1.688, 24.764], [1.885, 9.75, 24.69], [0.042, 6.792, 16.074], [5.494, 8.474, 21.044], [3.63, 9.784, 22.737], [5.316, 9.521, 13.618], [9.62, 4.785, 18.746], [7.032, 4.29, 15.417], [8.431, 0.27, 14.992], [0.528, 3.064, 12.888], [6.675, 9.138, 18.823], [8.448, 10.055, 12.944], [8.655, 10.092, 17.346], [0.654, 2.514, 15.79], [9.624, 1.797, 16.609], [4.244, 2.925, 15.365], [10.361, 5.509, 13.7], [7.573, 8.389, 17.244], [2.159, 7.05, 15.339], [5.707, 4.983, 16.575], [10.057, 2.956, 19.105], [0.908, 5.24, 18.75], [8.195, 5.866, 15.302], [3.938, 4.769, 13.785], [7.161, 1.438, 19.228], [2.001, 7.834, 11.706], [2.459, 7.587, 17.068], [0.538, 0.536, 19.309]]}, "notes_on_the_results": {"known_limit": "Where our DFT code holds a lanthanide's 4f shell in the core, it uses pslibrary's PAW files with an added f projector. That projector was set by agreement with VASP, so a repeat in VASP isn't wholly independent. "}, "run_times": ["melt and quench of 2 cells with the learned potential PET-MAD, 64 runs (167 atoms): 2,079 to 9,464 s each on 4 vCPUs (AMD EPYC, Intel Xeon).", "r²SCAN relaxation in our DFT code, 127 runs (167 atoms): 166 to 764 s each on 16 vCPUs (AMD EPYC, Intel Xeon).", "HSE06 single point in our DFT code, 4 runs (167 atoms): 463 to 773 s each on 16 vCPUs (AMD EPYC)."]}